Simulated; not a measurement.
{"formula": "La3Fe8B6", "space_group": "Fmmm", "property": "altermagnetism and spin splitting", "method": {"name": "r²SCAN", "program": "dft", "known_error": "Its classing of a given order agreed with a second analysis for all 137 antiferromagnets in our tests, so it is as sure as the calculated order and structure."}, "notes": ["The remaining notes are on the crystal's structure and ground state.", "r²SCAN puts the magnetic metals Cr, Fe and Co too low in energy beside many of their compounds, so one that has been made can seem unstable, most of all where that element is among its competing phases.", "r²SCAN can give a metal moments that are too large, or that the real one lacks, and can choose the wrong order."], "structure": {"cell": {"a": 5.316, "b": 9.671, "c": 16.902}, "sites": [["La", "4a", 0, 0, 0], ["La", "8i", 0, 0, 0.1866], ["Fe", "8f", 0.25, 0.25, 0.25], ["Fe", "8i", 0, 0, 0.4146], ["Fe", "16j", 0.25, 0.25, 0.086], ["B", "8h", 0, 0.335, 0], ["B", "16m", 0, 0.1666, 0.3279]], "relaxed_in": "r²SCAN", "starting_structure": "a guess, made by putting other elements into another crystal's structure, and relaxing or resizing it with learned potentials"}, "values": {"is_altermagnet": false, "largest_spin_moment_within_a_sphere_μB": 2.39}, "ground_state": {"method": "r²SCAN", "program": "dft", "energy_above_hull_meV_per_atom": 121, "magnetic_order": "antiferromagnetic"}, "notes_on_the_results": {"notes": ["In the calculated order, spins are parallel out to 2.66 Å, and opposed in all of the Fe1–Fe3 pairs at 2.77 Å and in all of the Fe2–Fe2 pairs at 2.89 Å. An element's sites are numbered as they come in the structure. The real crystal's pattern can be another.", "It isn't an altermagnet, since a translation takes one spin's atoms to the other's, which makes the two spins' bands the same at every k-point. None of the orders that were searched is one."]}}